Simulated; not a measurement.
{"formula": "VCuAu2", "space_group": "P4/mmm", "property": "optical response and colour of a metal", "method": {"name": "r²SCAN", "program": "dft", "known_error": "In our tests on 21 metals, its reflectance near 633 nm missed the measured one by 4 percentage points in the median, but by 19 to 28 in copper, TiN and AuAl₂, and in an earlier test by 38 in VN."}, "notes": ["The spectrum is that of independent particles, without local fields or spin–orbit coupling. The free electrons' damping isn't calculated, but taken as 0.1 eV. The transitions between bands are smeared by 0.1 eV, and their lifetimes, which would smooth peaks and dips, are left out.", "A reflectance is a flat surface's at normal incidence, and the colour is that of its mirror reflection in daylight. They and ε are means over polarisations. The film is free-standing and has that mean ε, and the sunlight is AM1.5G. The sphere is far smaller than the wavelength, and a value for a range is a mean over photon energy.", "r²SCAN puts the filled d bands of Cu and Au too high, so any transitions from them begin too low, in a true metal by some tenths of an eV. These are the figures of the magnetic order that is given, and can change much with that order. The plasma energy and colour can be far off if the moments are false.", "The lowest plasmon is taken as the first energy at which ε₁ rises through zero with an ε₂ under 2, or under 5 if that zero is sharp.", "The remaining notes are on the crystal's structure and ground state.", "r²SCAN can give a metal moments that are too large, or that the real one lacks, and can choose the wrong order."], "structure": {"cell": {"a": 2.868, "c": 7.417}, "sites": [["V", "1a", 0, 0, 0], ["Cu", "1b", 0, 0, 0.5], ["Au", "2h", 0.5, 0.5, 0.2604]], "relaxed_in": "r²SCAN", "starting_structure": "a calculated one from the Alexandria database"}, "values": {"unscreened_plasma_energy_of_free_electrons_eV": 4.97, "least_unscreened_plasma_energy_over_polarisations_eV": 4.29, "polarisation_of_plasmon_and_onset": "across c", "lowest_plasmon_eV": null, "interband_onset_eV": null, "reflectance_percent": {"450 nm": 60, "550 nm": 63, "633 nm": 63, "650 nm": 64}, "permittivity_at_633_nm": {"ε1": -9.8, "ε2": 24}, "interband_ε2": {"0.5 eV": 66, "0.75 eV": 44, "1 eV": 33, "1.25 eV": 30, "1.5 eV": 30, "2 eV": 23, "3 eV": 11, "5 eV": 5.5}, "plasmonic_quality_−ε1/ε2_at_633_nm": 0.4, "colour_CIELAB": {"L*": 83, "a*": -1, "b*": 2, "C*": 2}, "sunlight_absorbed_by_an_opaque_piece_percent": 36, "daylight_through_a_10_nm_film_percent": 19, "width_of_hyperbolic_range_eV": 0.0, "absorption_of_a_small_sphere_in_water_um2_per_um3": {"400 to 700 nm": 15, "700 to 1350 nm": 4.3}, "mean_interband_ε2_from_800_to_2500_nm": 38}, "ground_state": {"method": "r²SCAN", "program": "dft", "energy_above_hull_meV_per_atom": 13, "magnetic_order": "antiferromagnetic"}, "notes_on_the_results": {"notes": ["The free electrons' plasma energy is 4.97 eV (5.3 across c and 4.3 along c). The plasmon is given for light polarised across c, where the crystal conducts best. That polarisation's ε₁ first rises through zero at 7.07 eV, but with an ε₂ of 4.4 that is too damped to count as a plasmon. With such a loss a zero counts only if its width is under a fifth of its energy, and this one's width is more than that energy. That polarisation has no plasmon up to 24 eV.", "For light polarised across c, the ε₂ of the transitions between bands is already over 1 at 0.3 eV, the lowest energy that is looked at, so no onset is given.", "At 633 nm, by axis, ε is −2.3 + 21i across c and −25 + 31i along c. Depending on the polarisation, it reflects 57% across c and 76% along c, a contrast of 20 points by the unrounded values.", "The absorption of a small sphere of it in water has no strong, clear peak between 0.5 and 5 eV, but rises to 82 μm² per μm³ by 5 eV. The sphere's plasmon needs ε₁ near −3.5 and a small ε₂.", "From 5.13 eV to 5.98 eV, ε₁ is negative for one polarisation and positive for another, and that is the widest of several such stretches. But to count as hyperbolic it has to be larger in size than ε₂ in both, and no such range is 0.05 eV wide. Within that stretch it comes nearest at 5.52 eV, where ε is −1.1 + 5.4i across c and 0.97 + 5.5i along c."]}, "run_times": {"this_property": ["r²SCAN single point with independent-particle optics (8 atoms, 720 k-points, 180-point k-mesh for the optics, 122 bands, k·p interpolation between the k-points, spin-polarised): 2.6 min on 4 vCPUs (Intel Xeon)."]}}